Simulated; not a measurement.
{"formula": "PdAu3Zn", "space_group": "P-1", "property": "electric field gradients and quadrupole couplings", "method": {"name": "r²SCAN", "program": "our DFT code", "known_error": "These runs use's own PAW data, which differ from the ground state's."}, "notes": ["The gradients are for atoms at rest. Vzz is the tensor's principal value of largest size. A coupling is the size of eQVzz/h, for the isotope's tabulated quadrupole moment Q (Stone, IAEA, INDC(NDS)-0833, 2021). A site's number counts its element's sites in the structure's order.", "Spin–orbit coupling is left out, which can move the gradients at and beside Au. In our tests it moved some heavy elements' by next to nothing, and Bi's in Bi₂Se₃ by over half."], "caution": "Some of these results are doubtful; see the notes after them.", "values": {"sites": {"Pd": {"Vzz_1e21_V_per_m2": -3.69, "asymmetry": 0.66, "isotope": "105Pd", "quadrupole_coupling_size_MHz": 58.8, "highest_NQR_line_MHz": 16.5}, "Au1": {"Vzz_1e21_V_per_m2": 6.31, "asymmetry": 0.68, "Vzz_axis": "at 31° to its shortest bond (to Zn)", "isotope": "197Au", "quadrupole_coupling_size_MHz": 83.5, "highest_NQR_line_MHz": 44.9}, "Au2": {"Vzz_1e21_V_per_m2": -3.08, "asymmetry": 0.4, "Vzz_axis": "at 81° to its shortest bond (to Zn)", "isotope": "197Au", "quadrupole_coupling_size_MHz": 40.7, "highest_NQR_line_MHz": 20.9}, "Au3": {"Vzz_1e21_V_per_m2": -6.99, "asymmetry": 0.27, "Vzz_axis": "at 88° to its shortest bond (to Zn)", "isotope": "197Au", "quadrupole_coupling_size_MHz": 92.5, "highest_NQR_line_MHz": 46.8}, "Zn": {"Vzz_1e21_V_per_m2": -1.67, "asymmetry": 0.25, "isotope": "67Zn", "quadrupole_coupling_size_MHz": 4.93, "highest_NQR_line_MHz": 1.46}}}, "structure": {"cell": {"a": 4.923, "b": 4.933, "c": 7.446, "alpha": 81.87, "beta": 72.69, "gamma": 70.49}, "sites": [["Pd", "2i", 0.1257, 0.28, 0.1873], ["Au", "2i", 0.0464, 0.7591, 0.3958], ["Au", "2i", 0.272, 0.7715, 0.0009], ["Au", "2i", 0.4575, 0.7436, 0.605], ["Zn", "2i", 0.3448, 0.2528, 0.8015]], "relaxed_in": "r²SCAN", "starting_structure": "a calculated one from the Alexandria database"}, "ground_state": {"method": "r²SCAN", "program": "our DFT code", "energy_above_hull_meV_per_atom": 54, "magnetic_order": "none"}, "notes_on_the_results": {"notes": ["At Au2, a coarser mesh of k-points changes the gradient by 6%.", "By Löwdin's projections in our DFT code, Au1's d orbitals hold 9.77 electrons, and dxy + dx²−y² − (dxz + dyz)/2 − dz² is 0.00, with z along the axis of Vzz; Au2's d orbitals hold 9.77 electrons, and dxy + dx²−y² − (dxz + dyz)/2 − dz² is 0.00, with z along the axis of Vzz; Au3's d orbitals hold 9.77 electrons, and dxy + dx²−y² − (dxz + dyz)/2 − dz² is 0.00, with z along the axis of Vzz. These counts move charge from anions to cations, so they compare only between sites with like neighbours, and to about 0.03 electron. A positive imbalance makes Vzz more positive, but uneven p orbitals, which aren't counted, often outweigh it.", "The gradient at Pd is what is left of large parts that cancel. In our repeats of gradients over 0.3 × 10²¹ V/m² that passed our other checks, our DFT code's and VASP's sizes differed by over a quarter at 3 of 36 sites of Pd.", "The gradient at Au1, Au2 and Au3 is less sure than the known error says. Those of linear gold(I) were 11 to 38% too small, and those of square-planar gold(III) up to 1.9 mm/s off, most of all where the measured one is near zero.", "At Pd and Zn, a coarser mesh of k-points may change the gradient by up to a quarter, or by 0.04 × 10²¹ V/m² where it is small."]}, "run_times": {"this_property": ["Our DFT code, r²SCAN single point with electric field gradients (10 atoms, 2,700 k-points): 3.4 min on 16 vCPUs (Intel Xeon).", "Our DFT code, r²SCAN single point with electric field gradients on a coarser k-mesh as a check (10 atoms, 1,352 k-points): 2.1 min on 16 vCPUs (Intel Xeon).", "Our DFT code, r²SCAN single point (10 atoms, 594 k-points): 40 s on 16 vCPUs (AMD EPYC).", "Together these used 98 vCPU-minutes."]}}